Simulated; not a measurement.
{"formula": "Rb2Zn3S4", "space_group": "Ibam", "property": "infrared spectrum", "method": {"name": "r²SCAN, from the harmonic vibrations at Γ and the Born charges", "program": "dft", "known_error": "In our tests of r²SCAN on 200 measured infrared and Raman lines of 41 crystals, half of the frequencies were within 1.6% and nine in ten within 7%, soft ones worst, but no intensity was compared with a measurement."}, "notes": ["By symmetry, the optical modes are 6Ag + 8B1g + 6B2g + 7B3g, seen in Raman spectra alone; 6B1u + 6B2u + 7B3u, seen in infrared spectra alone; and 5Au, seen in neither.", "Only a few kinds of bond are examined in naming a mode's motion, so it may also stretch others.", "The lines are at their harmonic, transverse frequencies. Stability away from Γ wasn't calculated. Intensities are areas, averaged over directions and for a mole of the formula as it's written. A relative one has the largest as 100, and is null where symmetry forbids the line. Brackets give the direction of the field that is absorbed. Only the main shares of the kinetic energy are given.", "The remaining notes are on the crystal's structure and ground state.", "The gap in r²SCAN is typically 20 to 30% too narrow, by our tests."], "structure": {"cell": {"a": 5.747, "b": 11.108, "c": 13.54}, "sites": [["Rb", "8j", 0.2337, 0.379, 0], ["Zn", "4a", 0, 0, 0.25], ["Zn", "8g", 0, 0.2754, 0.25], ["S", "16k", 0.2218, 0.1326, 0.1517]], "relaxed_in": "r²SCAN", "starting_structure": "a calculated one from the Materials Project"}, "values": {"infrared_active_lines": 19, "strongest_line_cm-1": 194, "its_intensity_km_per_mol": 487, "total_intensity_km_per_mol": 2055, "highest_polar_longitudinal_frequency_cm-1": 330, "lines": [{"frequency_cm-1": 59, "symmetry": "B3g", "relative_intensity": null, "raman_active": true, "kinetic_energy": "Rb 92%"}, {"frequency_cm-1": 59, "symmetry": "Au", "relative_intensity": null, "raman_active": false, "kinetic_energy": "Rb 81%"}, {"frequency_cm-1": 59, "symmetry": "B3u (∥ a)", "relative_intensity": 4, "raman_active": false, "kinetic_energy": "Rb 66%, Zn 25%"}, {"frequency_cm-1": 59, "symmetry": "B2g", "relative_intensity": null, "raman_active": true, "kinetic_energy": "Rb 84%"}, {"frequency_cm-1": 62, "symmetry": "B2u (∥ b)", "relative_intensity": 0, "raman_active": false, "kinetic_energy": "Rb 98%"}, {"frequency_cm-1": 63, "symmetry": "B1g", "relative_intensity": null, "raman_active": true, "kinetic_energy": "Rb 62%, Zn 21%, S 16%"}, {"frequency_cm-1": 66, "symmetry": "B3u (∥ a)", "relative_intensity": 3, "raman_active": false, "kinetic_energy": "Rb 59%, Zn 27%"}, {"frequency_cm-1": 66, "symmetry": "Ag", "relative_intensity": null, "raman_active": true, "kinetic_energy": "Rb 100%"}, {"frequency_cm-1": 74, "symmetry": "B2u (∥ b)", "relative_intensity": 4, "raman_active": false, "kinetic_energy": "Rb 66%, Zn 26%"}, {"frequency_cm-1": 77, "symmetry": "B1u (∥ c)", "relative_intensity": 0, "raman_active": false, "kinetic_energy": "Zn 65%, S 34%"}, {"frequency_cm-1": 77, "symmetry": "B1g", "relative_intensity": null, "raman_active": true, "kinetic_energy": "Rb 98%"}, {"frequency_cm-1": 82, "symmetry": "Ag", "relative_intensity": null, "raman_active": true, "kinetic_energy": "Rb 98%"}, {"frequency_cm-1": 90, "symmetry": "B1u (∥ c)", "relative_intensity": 24, "raman_active": false, "kinetic_energy": "Rb 62%, Zn 20%, S 19%"}, {"frequency_cm-1": 91, "symmetry": "B1g", "relative_intensity": null, "raman_active": true, "kinetic_energy": "Zn 52%, S 25%, Rb 23%"}, {"frequency_cm-1": 92, "symmetry": "B3u (∥ a)", "relative_intensity": 0, "raman_active": false, "kinetic_energy": "Zn 41%, Rb 38%, S 20%"}, {"frequency_cm-1": 95, "symmetry": "B3g", "relative_intensity": null, "raman_active": true, "kinetic_energy": "Zn 74%, S 18%"}, {"frequency_cm-1": 100, "symmetry": "B2g", "relative_intensity": null, "raman_active": true, "kinetic_energy": "Zn 73%, S 15%"}, {"frequency_cm-1": 100, "symmetry": "B3g", "relative_intensity": null, "raman_active": true, "kinetic_energy": "Zn 86%"}, {"frequency_cm-1": 100, "symmetry": "B1u (∥ c)", "relative_intensity": 0, "raman_active": false, "kinetic_energy": "Zn 85%"}, {"frequency_cm-1": 100, "symmetry": "B1g", "relative_intensity": null, "raman_active": true, "kinetic_energy": "Zn 70%, Rb 15%"}, {"frequency_cm-1": 103, "symmetry": "Au", "relative_intensity": null, "raman_active": false, "kinetic_energy": "Zn 56%, S 25%, Rb 19%"}, {"frequency_cm-1": 108, "symmetry": "Ag", "relative_intensity": null, "raman_active": true, "kinetic_energy": "Zn 88%"}, {"frequency_cm-1": 117, "symmetry": "B3u (∥ a)", "relative_intensity": 0, "raman_active": false, "kinetic_energy": "Zn 88%"}, {"frequency_cm-1": 129, "symmetry": "B2g", "relative_intensity": null, "raman_active": true, "kinetic_energy": "Zn 68%, S 28%"}, {"frequency_cm-1": 155, "symmetry": "B2u (∥ b)", "relative_intensity": 1, "raman_active": false, "kinetic_energy": "Zn 70%, S 30%"}, {"frequency_cm-1": 159, "symmetry": "B1g", "relative_intensity": null, "raman_active": true, "kinetic_energy": "Zn 76%, S 23%"}, {"frequency_cm-1": 161, "symmetry": "B3g", "relative_intensity": null, "raman_active": true, "kinetic_energy": "Zn 61%, S 38%"}, {"frequency_cm-1": 184, "symmetry": "B1u (∥ c)", "relative_intensity": 2, "raman_active": false, "kinetic_energy": "S 74%, Zn 25%", "motion": "stretches Zn–S"}, {"frequency_cm-1": 187, "symmetry": "B1g", "relative_intensity": null, "raman_active": true, "kinetic_energy": "S 74%, Zn 26%", "motion": "stretches Zn–S"}, {"frequency_cm-1": 192, "symmetry": "B3u (∥ a)", "relative_intensity": 76, "raman_active": false, "kinetic_energy": "S 76%, Zn 24%", "motion": "stretches Zn–S"}, {"frequency_cm-1": 194, "symmetry": "B2u (∥ b)", "relative_intensity": 100, "raman_active": false, "kinetic_energy": "S 74%, Zn 25%", "motion": "stretches Zn–S"}, {"frequency_cm-1": 196, "symmetry": "B3g", "relative_intensity": null, "raman_active": true, "kinetic_energy": "S 85%", "motion": "stretches Zn–S"}, {"frequency_cm-1": 206, "symmetry": "B2g", "relative_intensity": null, "raman_active": true, "kinetic_energy": "S 80%, Zn 20%", "motion": "stretches Zn–S"}, {"frequency_cm-1": 218, "symmetry": "Ag", "relative_intensity": null, "raman_active": true, "kinetic_energy": "S 90%", "motion": "stretches Zn–S"}, {"frequency_cm-1": 229, "symmetry": "Au", "relative_intensity": null, "raman_active": false, "kinetic_energy": "S 96%"}, {"frequency_cm-1": 253, "symmetry": "B3g", "relative_intensity": null, "raman_active": true, "kinetic_energy": "S 76%, Zn 24%", "motion": "stretches Zn–S"}, {"frequency_cm-1": 264, "symmetry": "Au", "relative_intensity": null, "raman_active": false, "kinetic_energy": "S 79%, Zn 21%", "motion": "stretches Zn–S"}, {"frequency_cm-1": 264, "symmetry": "B2u (∥ b)", "relative_intensity": 43, "raman_active": false, "kinetic_energy": "S 78%, Zn 21%", "motion": "stretches Zn–S"}, {"frequency_cm-1": 266, "symmetry": "B1g", "relative_intensity": null, "raman_active": true, "kinetic_energy": "S 74%, Zn 26%", "motion": "stretches Zn–S"}, {"frequency_cm-1": 270, "symmetry": "B1u (∥ c)", "relative_intensity": 33, "raman_active": false, "kinetic_energy": "S 67%, Zn 33%", "motion": "stretches Zn–S"}, {"frequency_cm-1": 274, "symmetry": "B3u (∥ a)", "relative_intensity": 51, "raman_active": false, "kinetic_energy": "S 84%, Zn 16%", "motion": "stretches Zn–S"}, {"frequency_cm-1": 279, "symmetry": "B2g", "relative_intensity": null, "raman_active": true, "kinetic_energy": "S 84%, Zn 16%", "motion": "stretches Zn–S"}, {"frequency_cm-1": 281, "symmetry": "Ag", "relative_intensity": null, "raman_active": true, "kinetic_energy": "S 99%", "motion": "stretches Zn–S"}, {"frequency_cm-1": 287, "symmetry": "B3u (∥ a)", "relative_intensity": 35, "raman_active": false, "kinetic_energy": "S 60%, Zn 39%", "motion": "stretches Zn–S"}, {"frequency_cm-1": 301, "symmetry": "B2u (∥ b)", "relative_intensity": 17, "raman_active": false, "kinetic_energy": "S 83%, Zn 17%", "motion": "stretches Zn–S"}, {"frequency_cm-1": 307, "symmetry": "B1u (∥ c)", "relative_intensity": 28, "raman_active": false, "kinetic_energy": "S 67%, Zn 33%", "motion": "stretches Zn–S"}, {"frequency_cm-1": 309, "symmetry": "B2g", "relative_intensity": null, "raman_active": true, "kinetic_energy": "S 87%", "motion": "stretches Zn–S"}, {"frequency_cm-1": 311, "symmetry": "B3g", "relative_intensity": null, "raman_active": true, "kinetic_energy": "S 68%, Zn 32%", "motion": "stretches Zn–S"}, {"frequency_cm-1": 312, "symmetry": "Ag", "relative_intensity": null, "raman_active": true, "kinetic_energy": "S 99%", "motion": "stretches Zn–S"}, {"frequency_cm-1": 312, "symmetry": "Au", "relative_intensity": null, "raman_active": false, "kinetic_energy": "S 95%", "motion": "stretches Zn–S"}, {"frequency_cm-1": 337, "symmetry": "B1g", "relative_intensity": null, "raman_active": true, "kinetic_energy": "S 73%, Zn 27%", "motion": "stretches Zn–S"}]}, "ground_state": {"method": "r²SCAN", "program": "dft", "energy_above_hull_meV_per_atom": 0, "magnetic_order": "none"}, "notes_on_the_results": {"notes": ["The Born charges, as means over directions and each element's atoms, are 1.33 for Rb, 1.74 for Zn and −1.97 for S. A line's dipole needn't follow from the mean Born charges, since their principal values run from 1.03 to 2.61 for Zn and from −2.44 to −1.45 for S."]}, "run_times": {"this_property": ["r²SCAN DFPT Γ-point phonons, permittivity and Born charges with their ground state (18 atoms, 24 k-points, further k-points of its own for the field's response): 6 s on one H100 GPU."]}}